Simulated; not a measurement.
{"formula": "Li2BeBr4", "space_group": "I-42m", "property": "refractive index and optical absorption", "method": {"name": "r²SCAN+rVV10 by independent particles, moved to HSE06's gap, without excitons, local fields, phonons or spin–orbit coupling", "program": "dft", "known_error": "In our tests on 54 crystals with direct gaps over 1.2 eV, it missed the refractive index measured below the gap by 3% on average, while Abbe numbers were about a quarter too high, and absorption near the edge was often only half the measured."}, "notes": ["Local fields would lower the index and the absorption most for light polarised perpendicular to its layers. In our tests on four layered semiconductors, that index less the one within the layers was 0.2 to 0.6 too high, so a large birefringence may be half the real one, and a small one many times too small or of the wrong sign.", "The onsets rest on HSE06's gap, which is too narrow in such halides, and leave out excitons, which lower a real edge and so take back part of that error. In our tests on five, that gap lay from 1.5 eV under the measured edge of absorption to 0.3 above it.", "The remaining notes are on the crystal's structure and ground state.", "The gap of a halide in r²SCAN+rVV10 is typically 25 to 35% too narrow, by our tests."], "caution": "Some of these results are doubtful; see the notes after them.", "values": {"refractive_index_at_long_wavelengths": 1.72, "electronic_permittivity": 2.96, "refractive_index_at_589_nm": 1.75, "refractive_index_at_589_nm_by_polarisation": {"across c": 1.75, "along c": 1.74}, "birefringence_at_long_wavelengths": 0.015, "birefringence_at_589_nm": 0.015, "abbe_number": 41, "onset_of_direct_absorption_at_1_per_μm_eV": 6.32, "onset_above_band_gap_eV": 0.07, "onset_of_direct_absorption_at_10_per_μm_eV": 7.07, "direct_absorption_at_589_nm_per_μm": 0, "efficiency_of_an_ideal_solar_cell_0.5_μm_thick_by_direct_absorption_percent": 0.0}, "structure": {"cell": {"a": 6.202, "c": 9.351}, "sites": [["Li", "4c", 0, 0.5, 0], ["Be", "2a", 0, 0, 0], ["Br", "8i", 0.2093, 0.2093, 0.1297]], "relaxed_in": "r²SCAN+rVV10", "starting_structure": "a calculated one from the Alexandria database"}, "ground_state": {"method": "r²SCAN+rVV10", "program": "dft", "energy_above_hull_meV_per_atom": 33, "magnetic_order": "none"}, "notes_on_the_results": {"notes": ["Every transition is moved up by 0.59 eV, which makes the least direct gap 6.25 eV, as in HSE06. That is also its band gap.", "The transition across r²SCAN+rVV10's least direct gap, at Γ, is allowed: its Kane energy 2|p|²/m is 3.70 eV, as a mean over polarisations (0.00 across c and 11 along c).", "Some polarisation reaches 1 per μm at 6.26 eV, and at 6.52 eV all of them do, a spread of 0.26 eV. By axis, it is first reached at 6.52 eV across c and 6.26 eV along c.", "Up to 13 eV, the mean ε₂, smoothed by 0.1 eV, has a peak of 6.2 at 10.0 eV.", "Spin–orbit coupling, which is left out, narrows the least direct gap by 0.12 eV, and may move the onsets by as much.", "The remaining notes are on the crystal's structure and ground state.", "The crystal's relaxation moved far from the starting structure.", "The crystal lies 33 meV per atom above another structure of this formula, one built by analogy in space group Pnma."]}, "run_times": {"this_property": ["HSE06 single point with band energies (7 atoms, 3×3×3 k-mesh, bands at 6 k-points): 7 s on 16 vCPUs (Intel Xeon).", "r²SCAN+rVV10 single point with independent-particle optics (7 atoms, 5×5×5 k-mesh, 54 bands, k·p interpolation between the k-points): 16 s on 4 vCPUs (Intel Xeon).", "r²SCAN+rVV10 single point with independent-particle optics (7 atoms, 5×5×5 k-mesh, 1 k-point for the optics, 22 empty bands): 15 s on 4 vCPUs (Intel Xeon).", "Together these used 3.9 vCPU-minutes."]}}